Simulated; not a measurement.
{"formula": "Na3DyY2S6", "space_group": "C2/m", "property": "Bader charges", "method": {"name": "r²SCAN, with Bader's analysis of the density", "program": "our DFT code", "known_error": "In our tests on ten compounds of lanthanides with 4f in the core, our DFT code's charge on the lanthanide was 0.03 to 0.08 e higher than VASP's, and no other element's differed by more."}, "notes": ["A Bader charge is not an oxidation state: in a salt it's usually smaller, and in an alloy it also counts how the atoms share the space.", "Our own script averages the atoms' charges, and gives any maximum of the density on a bond between two like atoms of a non-metal or metalloid to those atoms.", "The remaining notes are on the crystal's structure and ground state.", "Dy is calculated as trivalent, with its 4f electrons held in the core, so their moment and levels are left out. Its PAW file is pslibrary's, regenerated with an added f projector that was set by agreement with VASP.", "The gap in r²SCAN is usually too narrow, but the 4f levels that are left out, above all Pr's and Tb's, can really lie inside a wide gap, and make the real one narrower still."], "structure": {"cell": {"a": 6.882, "b": 11.922, "c": 7.003, "beta": 109.12}, "sites": [["Na", "2a", 0, 0, 0], ["Na", "4g", 0, 0.3333, 0], ["Dy", "2d", 0, 0.5, 0.5], ["Y", "4h", 0, 0.1666, 0.5], ["S", "4i", 0.2432, 0, 0.7285], ["S", "8j", 0.2426, 0.3335, 0.7284]], "relaxed_in": "r²SCAN", "starting_structure": "a calculated one from the Alexandria database"}, "values": {"mean_charges_e": {"Na": 0.87, "Dy": 1.96, "Y": 2.03, "S": -1.44}, "mean_basin_volumes_Å3": {"Na": 9.3, "Dy": 15.5, "Y": 14.3, "S": 33.2}}, "ground_state": {"method": "r²SCAN", "program": "our DFT code", "energy_above_hull_meV_per_atom": 0, "magnetic_order_without_4f_moments": "none"}, "run_times": {"this_property": ["Our DFT code, r²SCAN single point with Bader charges (12 atoms, 160 k-points): 20 s on 4 vCPUs (Intel Xeon)."]}}